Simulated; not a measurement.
{"series": "Core levels of the products of the adsorption of Zr(NMe2)4 on hydroxylated SiO₂", "what_changes": "its form and face", "about": "These values are gathered from the members' own records, and the series may have further members that aren't given here. A pair of members is compared in the methods that have both. The methods disagree on it if two put it in opposite orders, each by more than any stated margin, and it's otherwise too close to tell if one is within that margin. Signs are counted likewise. A percentage is null where the mean size is within the margin. Agreement between methods doesn't show that they're right.", "quantities": [{"quantity": "Zr 3d5/2 binding energy from the clean face's vacuum level, in eV", "methods_and_checks": ["Plane-wave PAW DFT in VASP 6.6.1, as the difference of total energies with and without a core hole, corrected on a surface for the hole's periodic images. Each functional takes the same structure, which r²SCAN+rVV10 in our DFT code relaxed, mostly from a learned potential's proposal. Each element's binding energies are tied to one measured line, so the functionals' agreement on their size shows little, and it's their changes between members that test them. The runs have a frozen core, and on our test molecules r²SCAN's 2p shifts of Al, Si, P and S were on average 6 to 7% larger than all-electron PySCF's, by up to 0.6 eV, and some metals' were off by as large a share or more. A small shift whose initial- and final-state parts nearly cancel can be off by a larger one. A member with unlike atoms of an element gives the sort that its note names. Unless the quantity names an element, that atom can be of another element from one member to the next, as the one that binds comes first. Outside metals each face has its own zero, its vacuum level, so a change of binding energy between faces includes that of their potentials, and spectra wouldn't show it as it stands. Members can differ in their site and coverage, and their own records have the known errors."], "members": [{"member": "α-quartz SiO₂(0001) with 9.7 geminal silanols per nm²", "note": "3d5/2 of Zr in C8H25N4Zr, bonded to 4 N, and to O of the surface; its sort is unchecked against measurements", "r²SCAN": 185.6, "HSE06": 185.61, "PBEsol": 185.26}, {"member": "α-cristobalite SiO₂(101) with 4.9 single silanols per nm²", "note": "3d5/2 of Zr in C8H26N4Zr, bonded to 4 N, and to 2 O of the surface; its sort is unchecked against measurements", "r²SCAN": 186.94, "HSE06": 186.98, "PBEsol": 186.57}, {"member": "amorphous SiO₂ with 4.1 OH per nm²", "note": "3d5/2 of Zr in C8H26N4Zr, bonded to 4 N, and to 2 O of the surface; its sort is unchecked against measurements", "r²SCAN": 186.56, "HSE06": 186.57, "PBEsol": 186.21}], "agreement": {"margin": 0.1, "all methods": {"on_each_member's_sign": {"agree": 3, "disagree": 0}, "on_each_pair's_order": {"agree": 3, "disagree": 0}}, "HSE06 against r²SCAN": {"on_each_member's_sign": {"agree": 3, "disagree": 0}, "on_each_pair's_order": {"agree": 3, "disagree": 0}, "mean_difference": 0.02, "mean_absolute_difference_as_percent_of_the_mean_size": 0.0, "mean_absolute_difference_in_changes_between_members_as_percent_of_their_mean_size": 2.2}, "PBEsol against r²SCAN": {"on_each_member's_sign": {"agree": 3, "disagree": 0}, "on_each_pair's_order": {"agree": 3, "disagree": 0}, "mean_difference": -0.353, "mean_absolute_difference_as_percent_of_the_mean_size": 0.2, "mean_absolute_difference_in_changes_between_members_as_percent_of_their_mean_size": 2.2}}}, {"quantity": "shift from free Zr(NMe2)4's Zr bonded to 4 N, in eV", "methods_and_checks": ["Plane-wave PAW DFT in VASP 6.6.1, as the difference of total energies with and without a core hole, corrected on a surface for the hole's periodic images. Each functional takes the same structure, which r²SCAN+rVV10 in our DFT code relaxed, mostly from a learned potential's proposal. Each element's binding energies are tied to one measured line, so the functionals' agreement on their size shows little, and it's their changes between members that test them. The runs have a frozen core, and on our test molecules r²SCAN's 2p shifts of Al, Si, P and S were on average 6 to 7% larger than all-electron PySCF's, by up to 0.6 eV, and some metals' were off by as large a share or more. A small shift whose initial- and final-state parts nearly cancel can be off by a larger one. A member with unlike atoms of an element gives the sort that its note names. Unless the quantity names an element, that atom can be of another element from one member to the next, as the one that binds comes first. Outside metals each face has its own zero, its vacuum level, so a change of binding energy between faces includes that of their potentials, and spectra wouldn't show it as it stands. Members can differ in their site and coverage, and their own records have the known errors."], "members": [{"member": "α-quartz SiO₂(0001) with 9.7 geminal silanols per nm²", "note": "3d5/2 of Zr in C8H25N4Zr, bonded to 4 N, and to O of the surface; counted from free Zr(NMe2)4's Zr bonded to 4 N; its sort is unchecked against measurements", "r²SCAN": 0.38, "HSE06": 0.39, "PBEsol": 0.33}, {"member": "α-cristobalite SiO₂(101) with 4.9 single silanols per nm²", "note": "3d5/2 of Zr in C8H26N4Zr, bonded to 4 N, and to 2 O of the surface; counted from free Zr(NMe2)4's Zr bonded to 4 N; its sort is unchecked against measurements", "r²SCAN": 1.72, "HSE06": 1.76, "PBEsol": 1.64}, {"member": "amorphous SiO₂ with 4.1 OH per nm²", "note": "3d5/2 of Zr in C8H26N4Zr, bonded to 4 N, and to 2 O of the surface; counted from free Zr(NMe2)4's Zr bonded to 4 N; its sort is unchecked against measurements", "r²SCAN": 1.34, "HSE06": 1.35, "PBEsol": 1.28}], "agreement": {"margin": 0.1, "all methods": {"on_each_member's_sign": {"agree": 3, "disagree": 0}, "on_each_pair's_order": {"agree": 3, "disagree": 0}}, "HSE06 against r²SCAN": {"on_each_member's_sign": {"agree": 3, "disagree": 0}, "on_each_pair's_order": {"agree": 3, "disagree": 0}, "mean_difference": 0.02, "mean_absolute_difference_as_percent_of_the_mean_size": 1.7, "mean_absolute_difference_in_changes_between_members_as_percent_of_their_mean_size": 2.2}, "PBEsol against r²SCAN": {"on_each_member's_sign": {"agree": 3, "disagree": 0}, "on_each_pair's_order": {"agree": 3, "disagree": 0}, "mean_difference": -0.0633, "mean_absolute_difference_as_percent_of_the_mean_size": 5.5, "mean_absolute_difference_in_changes_between_members_as_percent_of_their_mean_size": 2.2}}}, {"quantity": "N 1s binding energy from the clean face's vacuum level, in eV", "methods_and_checks": ["Plane-wave PAW DFT in VASP 6.6.1, as the difference of total energies with and without a core hole, corrected on a surface for the hole's periodic images. Each functional takes the same structure, which r²SCAN+rVV10 in our DFT code relaxed, mostly from a learned potential's proposal. Each element's binding energies are tied to one measured line, so the functionals' agreement on their size shows little, and it's their changes between members that test them. The runs have a frozen core, and on our test molecules r²SCAN's 2p shifts of Al, Si, P and S were on average 6 to 7% larger than all-electron PySCF's, by up to 0.6 eV, and some metals' were off by as large a share or more. A small shift whose initial- and final-state parts nearly cancel can be off by a larger one. A member with unlike atoms of an element gives the sort that its note names. Unless the quantity names an element, that atom can be of another element from one member to the next, as the one that binds comes first. Outside metals each face has its own zero, its vacuum level, so a change of binding energy between faces includes that of their potentials, and spectra wouldn't show it as it stands. Members can differ in their site and coverage, and their own records have the known errors."], "members": [{"member": "α-quartz SiO₂(0001) with 9.7 geminal silanols per nm²", "note": "1s of N in C8H25N4Zr, bonded to H, 2 C and Zr; its sort is unchecked against measurements", "r²SCAN": 405.19, "HSE06": 405.29, "PBEsol": 405.21}, {"member": "α-cristobalite SiO₂(101) with 4.9 single silanols per nm²", "note": "1s of N in C8H26N4Zr, bonded to H, 2 C and Zr; the mean of 1 at 404.63 and 1 at 405.70 in r²SCAN; its sort is unchecked against measurements", "r²SCAN": 405.16, "HSE06": 405.26, "PBEsol": 405.2}, {"member": "amorphous SiO₂ with 4.1 OH per nm²", "note": "1s of N in C8H26N4Zr, bonded to H, 2 C and Zr; its sort is unchecked against measurements", "r²SCAN": 405.37, "HSE06": 405.47, "PBEsol": 405.38}], "agreement": {"margin": 0.1, "all methods": {"on_each_member's_sign": {"agree": 3, "disagree": 0}, "on_each_pair's_order": {"agree": 2, "disagree": 0, "too_close_to_tell": 1}}, "HSE06 against r²SCAN": {"on_each_member's_sign": {"agree": 3, "disagree": 0}, "on_each_pair's_order": {"agree": 2, "disagree": 0, "too_close_to_tell": 1}, "mean_difference": 0.1, "mean_absolute_difference_as_percent_of_the_mean_size": 0.0, "mean_absolute_difference_in_changes_between_members_as_percent_of_their_mean_size": 0.0}, "PBEsol against r²SCAN": {"on_each_member's_sign": {"agree": 3, "disagree": 0}, "on_each_pair's_order": {"agree": 2, "disagree": 0, "too_close_to_tell": 1}, "mean_difference": 0.0233, "mean_absolute_difference_as_percent_of_the_mean_size": 0.0, "mean_absolute_difference_in_changes_between_members_as_percent_of_their_mean_size": 14.3}}}, {"quantity": "shift from free Zr(NMe2)4's N bonded to 2 C and Zr, in eV", "methods_and_checks": ["Plane-wave PAW DFT in VASP 6.6.1, as the difference of total energies with and without a core hole, corrected on a surface for the hole's periodic images. Each functional takes the same structure, which r²SCAN+rVV10 in our DFT code relaxed, mostly from a learned potential's proposal. Each element's binding energies are tied to one measured line, so the functionals' agreement on their size shows little, and it's their changes between members that test them. The runs have a frozen core, and on our test molecules r²SCAN's 2p shifts of Al, Si, P and S were on average 6 to 7% larger than all-electron PySCF's, by up to 0.6 eV, and some metals' were off by as large a share or more. A small shift whose initial- and final-state parts nearly cancel can be off by a larger one. A member with unlike atoms of an element gives the sort that its note names. Unless the quantity names an element, that atom can be of another element from one member to the next, as the one that binds comes first. Outside metals each face has its own zero, its vacuum level, so a change of binding energy between faces includes that of their potentials, and spectra wouldn't show it as it stands. Members can differ in their site and coverage, and their own records have the known errors."], "members": [{"member": "α-quartz SiO₂(0001) with 9.7 geminal silanols per nm²", "note": "1s of N in C8H25N4Zr, bonded to H, 2 C and Zr; counted from free Zr(NMe2)4's N bonded to 2 C and Zr; its sort is unchecked against measurements", "r²SCAN": 2.35, "HSE06": 2.41, "PBEsol": 2.2}, {"member": "α-cristobalite SiO₂(101) with 4.9 single silanols per nm²", "note": "1s of N in C8H26N4Zr, bonded to H, 2 C and Zr; the mean of 1 at 1.78 and 1 at 2.86 in r²SCAN; counted from free Zr(NMe2)4's N bonded to 2 C and Zr; its sort is unchecked against measurements", "r²SCAN": 2.32, "HSE06": 2.39, "PBEsol": 2.18}, {"member": "amorphous SiO₂ with 4.1 OH per nm²", "note": "1s of N in C8H26N4Zr, bonded to H, 2 C and Zr; counted from free Zr(NMe2)4's N bonded to 2 C and Zr; its sort is unchecked against measurements", "r²SCAN": 2.52, "HSE06": 2.59, "PBEsol": 2.37}], "agreement": {"margin": 0.1, "all methods": {"on_each_member's_sign": {"agree": 3, "disagree": 0}, "on_each_pair's_order": {"agree": 2, "disagree": 0, "too_close_to_tell": 1}}, "HSE06 against r²SCAN": {"on_each_member's_sign": {"agree": 3, "disagree": 0}, "on_each_pair's_order": {"agree": 2, "disagree": 0, "too_close_to_tell": 1}, "mean_difference": 0.0667, "mean_absolute_difference_as_percent_of_the_mean_size": 2.8, "mean_absolute_difference_in_changes_between_members_as_percent_of_their_mean_size": 5.0}, "PBEsol against r²SCAN": {"on_each_member's_sign": {"agree": 3, "disagree": 0}, "on_each_pair's_order": {"agree": 2, "disagree": 0, "too_close_to_tell": 1}, "mean_difference": -0.147, "mean_absolute_difference_as_percent_of_the_mean_size": 6.1, "mean_absolute_difference_in_changes_between_members_as_percent_of_their_mean_size": 5.0}}}, {"quantity": "C 1s binding energy from the clean face's vacuum level, in eV", "methods_and_checks": ["Plane-wave PAW DFT in VASP 6.6.1, as the difference of total energies with and without a core hole, corrected on a surface for the hole's periodic images. Each functional takes the same structure, which r²SCAN+rVV10 in our DFT code relaxed, mostly from a learned potential's proposal. Each element's binding energies are tied to one measured line, so the functionals' agreement on their size shows little, and it's their changes between members that test them. The runs have a frozen core, and on our test molecules r²SCAN's 2p shifts of Al, Si, P and S were on average 6 to 7% larger than all-electron PySCF's, by up to 0.6 eV, and some metals' were off by as large a share or more. A small shift whose initial- and final-state parts nearly cancel can be off by a larger one. A member with unlike atoms of an element gives the sort that its note names. Unless the quantity names an element, that atom can be of another element from one member to the next, as the one that binds comes first. Outside metals each face has its own zero, its vacuum level, so a change of binding energy between faces includes that of their potentials, and spectra wouldn't show it as it stands. Members can differ in their site and coverage, and their own records have the known errors."], "members": [{"member": "α-quartz SiO₂(0001) with 9.7 geminal silanols per nm²", "note": "1s of C in C8H25N4Zr, bonded to 3 H and N; its sort is unchecked against measurements", "r²SCAN": 290.68, "HSE06": 290.7, "PBEsol": 290.63}, {"member": "α-cristobalite SiO₂(101) with 4.9 single silanols per nm²", "note": "1s of C in C8H26N4Zr, bonded to 3 H and N; its sort is unchecked against measurements", "r²SCAN": 291.35, "HSE06": 291.39, "PBEsol": 291.31}, {"member": "amorphous SiO₂ with 4.1 OH per nm²", "note": "1s of C in C8H26N4Zr, bonded to 3 H and N; its sort is unchecked against measurements", "r²SCAN": 291.38, "HSE06": 291.4, "PBEsol": 291.34}], "agreement": {"margin": 0.1, "all methods": {"on_each_member's_sign": {"agree": 3, "disagree": 0}, "on_each_pair's_order": {"agree": 2, "disagree": 0, "too_close_to_tell": 1}}, "HSE06 against r²SCAN": {"on_each_member's_sign": {"agree": 3, "disagree": 0}, "on_each_pair's_order": {"agree": 2, "disagree": 0, "too_close_to_tell": 1}, "mean_difference": 0.0267, "mean_absolute_difference_as_percent_of_the_mean_size": 0.0, "mean_absolute_difference_in_changes_between_members_as_percent_of_their_mean_size": 2.9}, "PBEsol against r²SCAN": {"on_each_member's_sign": {"agree": 3, "disagree": 0}, "on_each_pair's_order": {"agree": 2, "disagree": 0, "too_close_to_tell": 1}, "mean_difference": -0.0433, "mean_absolute_difference_as_percent_of_the_mean_size": 0.0, "mean_absolute_difference_in_changes_between_members_as_percent_of_their_mean_size": 1.4}}}, {"quantity": "shift from free Zr(NMe2)4's C bonded to 3 H and N, in eV", "methods_and_checks": ["Plane-wave PAW DFT in VASP 6.6.1, as the difference of total energies with and without a core hole, corrected on a surface for the hole's periodic images. Each functional takes the same structure, which r²SCAN+rVV10 in our DFT code relaxed, mostly from a learned potential's proposal. Each element's binding energies are tied to one measured line, so the functionals' agreement on their size shows little, and it's their changes between members that test them. The runs have a frozen core, and on our test molecules r²SCAN's 2p shifts of Al, Si, P and S were on average 6 to 7% larger than all-electron PySCF's, by up to 0.6 eV, and some metals' were off by as large a share or more. A small shift whose initial- and final-state parts nearly cancel can be off by a larger one. A member with unlike atoms of an element gives the sort that its note names. Unless the quantity names an element, that atom can be of another element from one member to the next, as the one that binds comes first. Outside metals each face has its own zero, its vacuum level, so a change of binding energy between faces includes that of their potentials, and spectra wouldn't show it as it stands. Members can differ in their site and coverage, and their own records have the known errors."], "members": [{"member": "α-quartz SiO₂(0001) with 9.7 geminal silanols per nm²", "note": "1s of C in C8H25N4Zr, bonded to 3 H and N; counted from free Zr(NMe2)4's C bonded to 3 H and N (the mean of 8 such atoms, at 290.89 eV in r²SCAN, which lie from 290.81 to 290.98); its sort is unchecked against measurements", "r²SCAN": -0.21, "HSE06": -0.22, "PBEsol": -0.24}, {"member": "α-cristobalite SiO₂(101) with 4.9 single silanols per nm²", "note": "1s of C in C8H26N4Zr, bonded to 3 H and N; counted from free Zr(NMe2)4's C bonded to 3 H and N (the mean of 8 such atoms, at 290.89 eV in r²SCAN, which lie from 290.81 to 290.98); its sort is unchecked against measurements", "r²SCAN": 0.46, "HSE06": 0.47, "PBEsol": 0.44}, {"member": "amorphous SiO₂ with 4.1 OH per nm²", "note": "1s of C in C8H26N4Zr, bonded to 3 H and N; counted from free Zr(NMe2)4's C bonded to 3 H and N (the mean of 8 such atoms, at 290.89 eV in r²SCAN, which lie from 290.81 to 290.98); its sort is unchecked against measurements", "r²SCAN": 0.49, "HSE06": 0.48, "PBEsol": 0.47}], "agreement": {"margin": 0.1, "all methods": {"on_each_member's_sign": {"agree": 3, "disagree": 0}, "on_each_pair's_order": {"agree": 2, "disagree": 0, "too_close_to_tell": 1}}, "HSE06 against r²SCAN": {"on_each_member's_sign": {"agree": 3, "disagree": 0}, "on_each_pair's_order": {"agree": 2, "disagree": 0, "too_close_to_tell": 1}, "mean_difference": -0.00333, "mean_absolute_difference_as_percent_of_the_mean_size": 2.6, "mean_absolute_difference_in_changes_between_members_as_percent_of_their_mean_size": 2.9}, "PBEsol against r²SCAN": {"on_each_member's_sign": {"agree": 3, "disagree": 0}, "on_each_pair's_order": {"agree": 2, "disagree": 0, "too_close_to_tell": 1}, "mean_difference": -0.0233, "mean_absolute_difference_as_percent_of_the_mean_size": 6.0, "mean_absolute_difference_in_changes_between_members_as_percent_of_their_mean_size": 1.4}}}, {"quantity": "shift from the substrate's own line, of a surface atom that the species has changed, in eV", "methods_and_checks": ["Plane-wave PAW DFT in VASP 6.6.1, as the difference of total energies with and without a core hole, corrected on a surface for the hole's periodic images. Each functional takes the same structure, which r²SCAN+rVV10 in our DFT code relaxed, mostly from a learned potential's proposal. Each element's binding energies are tied to one measured line, so the functionals' agreement on their size shows little, and it's their changes between members that test them. The runs have a frozen core, and on our test molecules r²SCAN's 2p shifts of Al, Si, P and S were on average 6 to 7% larger than all-electron PySCF's, by up to 0.6 eV, and some metals' were off by as large a share or more. A small shift whose initial- and final-state parts nearly cancel can be off by a larger one. A member with unlike atoms of an element gives the sort that its note names. Unless the quantity names an element, that atom can be of another element from one member to the next, as the one that binds comes first. Outside metals each face has its own zero, its vacuum level, so a change of binding energy between faces includes that of their potentials, and spectra wouldn't show it as it stands. Members can differ in their site and coverage, and their own records have the known errors."], "members": [{"member": "α-quartz SiO₂(0001) with 9.7 geminal silanols per nm²", "note": "1s of surface O bonded to Si, and to Zr of the species; its sort is unchecked against measurements", "r²SCAN": -2.0, "HSE06": -1.98, "PBEsol": -1.92}, {"member": "α-cristobalite SiO₂(101) with 4.9 single silanols per nm²", "note": "1s of surface O bonded to Si, and to Zr of the species; its sort is unchecked against measurements", "r²SCAN": -1.66, "HSE06": -1.66, "PBEsol": -1.57}, {"member": "amorphous SiO₂ with 4.1 OH per nm²", "note": "1s of surface O bonded to Si, and to Zr of the species; its sort is unchecked against measurements", "r²SCAN": -2.17, "HSE06": -2.17, "PBEsol": -2.03}], "agreement": {"margin": 0.1, "all methods": {"on_each_member's_sign": {"agree": 3, "disagree": 0}, "on_each_pair's_order": {"agree": 3, "disagree": 0}}, "HSE06 against r²SCAN": {"on_each_member's_sign": {"agree": 3, "disagree": 0}, "on_each_pair's_order": {"agree": 3, "disagree": 0}, "mean_difference": 0.00667, "mean_absolute_difference_as_percent_of_the_mean_size": 0.3, "mean_absolute_difference_in_changes_between_members_as_percent_of_their_mean_size": 3.9}, "PBEsol against r²SCAN": {"on_each_member's_sign": {"agree": 3, "disagree": 0}, "on_each_pair's_order": {"agree": 3, "disagree": 0}, "mean_difference": 0.103, "mean_absolute_difference_as_percent_of_the_mean_size": 5.3, "mean_absolute_difference_in_changes_between_members_as_percent_of_their_mean_size": 11.8}}}]}